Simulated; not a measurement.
{"formula": "AlO(OH)", "space_group": "Pmn2_1", "property": "the elastic constants, and the bulk, shear and Young's moduli", "method": {"name": "small strains, starting from the crystal as relaxed in BEEF-vdW", "program": "VASP 6.6.1", "run_in": "BEEF-vdW", "as_run": ["VASP strained the relaxed crystal, in BEEF-vdW."], "by_quantity": ["bulk modulus: BEEF-vdW, Hill's mean"], "in_general": "The cell is strained slightly along each independent direction, its atoms are relaxed, and the elastic constants are read from the stresses, in the ground state's own method and magnetic order. The moduli are Hill's means for a dense polycrystal at 0 K. They say how a perfect crystal gives at first, and nothing of when it yields or breaks. Our DFT code, VASP or ABINIT gives the forces and stresses, and our own scripts fit the constants to them. Outside our DFT code they also relax the atoms, and they correct VASP's stress for its cutoff."}, "notes": ["VASP strained the relaxed crystal, in BEEF-vdW."], "structure": {"cell": {"a": 2.861, "b": 4.313, "c": 4.803}, "sites": [["Al", "2a", 0, 0.2161, 0], ["O", "2a", 0, -0.0031, 0.3369], ["O", "2a", 0, 0.5079, 0.6413], ["H", "2a", 0, 0.3216, 0.5175]], "relaxed_in": "BEEF-vdW", "starting_structure": "a measured one from the Crystallography Open Database"}, "values": {"bulk_modulus_in_GPa": 132, "shear_modulus_in_GPa": 117, "Young's_modulus_in_GPa": 271}, "notes_on_the_results": {"notes": ["Elastic constants in GPa (atoms relaxed under strains of about 1%, x along a and y in the plane of a and b): C₁₁ = 395, C₁₂ = 65.0, C₁₃ = 103, C₂₂ = 258, C₂₃ = 2.3, C₃₃ = 262, C₄₄ = 120, C₅₅ = 117, C₆₆ = 108.", "A polycrystal, by Hill's mean: bulk modulus 132 GPa, shear modulus 117 GPa, Young's modulus 271 GPa, Poisson's ratio 0.16."]}, "run_times": {"this_calculation": ["The learned potential PET-OMat, finite-difference Hessian to precondition DFT's relaxation, 7 runs (8 atoms): 10 to 11 s each on 4 vCPUs (AMD EPYC), summing to 75 s.", "VASP, BEEF-vdW relaxation in a fixed cell for the elastic constants, 7 runs (8 atoms, 320 k-points): from 30 s (2 steps) to 97 s (4 steps) on 16 vCPUs, summing to 8.3 min.", "Together these used 2.3 vCPU-hours."]}}